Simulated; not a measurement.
{"film": "amorphous In–Ga–Zn oxide (In:Ga:Zn = 1:4:1)", "defect": "one added H", "series": "Added H atoms in amorphous In–Ga–Zn oxide (In:Ga:Zn = 1:4:1), from site to site", "method": "Plane-wave PAW DFT in our DFT code, at the one k-point (¼, ¼, ¼) and at the film's own fixed lattice. r²SCAN found the structures, with the middle of a smooth cutoff at 330 eV in the searches and then at 540 eV. HSE06, DD-PBE0 and HISS are single points at those structures, at 510 eV. DD-PBE0 has 1/ε∞ = 0.294 of exact exchange, by the film's calculated ε∞, and HISS is a double range-separated hybrid. An even number of electrons was relaxed without spin, and then tested for a lower magnetic state in r²SCAN, but in the hybrids only at saddles with a narrow gap. \"HSE06, relaxed\" is no single point, but has each structure converged again in HSE06. At each charge DFT relaxed starting structures about the site, and for a full shell that stayed there a learned potential proposed more. The lowest form at the site was taken, which needn't be the lowest in the cell. Where hops were searched, it then settled, step by step, into any lower minimum that it reaches with its electrons kept, either over less than 0.2 eV or, if that minimum is no hop away, by a way no higher than its lowest hop. Values are for the settled form unless they say otherwise. H was searched throughout one sphere, of radius 3.5 Å about an O, so its forms lie at different places. At +1 it's a hydroxyl. At −1 it was searched as H⁻ on metal, and separately as a hydroxyl beside two electrons that metals trap within 4.2 Å of the H, and a level takes the lower of those in each method unless it says otherwise. That second search mostly began by drawing two metals together as the O between them made way. It had no learned potential, hops or settling, so how fast its form arises is unknown, and charge 0 wasn't started from it. A formation energy has the Fermi level at the conduction edge, counts O from ½O₂ and H from ½H₂ at rest, and has Kumagai and Oba's correction for a charge's images. A level (q/q′) is the Fermi level at which those charges tie. Levels are counted from the same method's conduction edge in the perfect cell, with its atoms at rest, so a negative one is in the gap and a positive one in the band. That edge is at Γ, from a 2×2×2 mesh. Electrons that spread over more than a quarter of the atoms are the band's, and give no value. Atoms' shares and charges, lengths and harmonic wavenumbers are r²SCAN's. A free energy adds the ideal gas and three modes for each atom that comes or goes, and no other change in the film's vibrations or edges. To see whether the glass itself had relaxed, each full shell's form was undone, with any missing O put back in the best of up to 25 holes. A form one hop away wasn't, and may include such a gain. It's the end of one of the lowest few hops, and others may end lower. In, Ga and Zn count as bonded to O within 2.65, 2.35 and 2.5 Å, and to H within 2.45, 2.2 and 2.25. A bond to O is broken or made if it passes that by 0.15 Å on both sides. Coordinates are in Å from the O, the vacant site, the H or the middle of two H.", "film's_making": "The film is modelled by 8 cubic, periodic and stoichiometric cells of 174 atoms, with no surface and no hydrogen of their own. A learned potential cooled each from a melt, at 10 K/ps from 1,900 to 700 K, at no pressure. r²SCAN relaxed the cells to zero pressure, though a cube keeps a shear stress of about 1 GPa, and aged them: it put a vacancy (neutral, and +2) or a proton at each O, or a hydride beside each metal atom, relaxed, undid that and relaxed again, and kept any form that was over 0.04 eV lower with no O–O or metal–metal bond. A wider search can still find lower ones. A sputtered or ALD film isn't made so, and its structure may differ.", "known_errors": "At 34 sites r²SCAN's search was repeated with twice the effort and another seed. Of their 60 forms, 49 kept their energy within 0.05 eV. Seven came out lower, by up to 0.4 eV (about 30% of r²SCAN's gap), and four higher, by up to 0.75. Forms in five compositions were relaxed again in cells eight times as large, in r²SCAN at the lower cutoff and with no new search. Some bare vacancies then gave their electrons to the band, and fell by 0.4 to 1.5 eV (30% of r²SCAN's gap or more), so the small cell can hold forms that a film wouldn't. They were all three neutral ones whose filled level lay within 0.3 eV of the conduction edge, three of 13 from there to 0.7, and seven of nine at +1 within 0.6, but none of 13 deeper forms. With electrons kept at the defect, 39 levels moved by 0.05 eV (root mean square; 4% of that gap), and 81 formation energies by 0.06, but 20 others, in which more than five atoms move over 0.5 Å, by 0.18 (15%). At the same structures, 16 r²SCAN levels differed in VASP by 0.04 eV, and 40 formation energies by 0.07 (root mean squares; 3 and 5% of the gap). From each method's conduction edge, 29 levels lay on average 0.57 eV higher in r²SCAN than in the RPA with G₀W₀'s edge, and 0.40 higher in HSE06 (19 and 14% of G₀W₀'s gap). DD-PBE0's and HISS's differed from the RPA's by 2 and 5% of it (root mean squares), though their gaps are 17% wider. Those tests were made before the hydroxyl was searched at −1. With about twice the starts its energy stayed within 0.05 eV at 17 of 24 sites, fell at six, by up to 0.3 eV (about 25% of r²SCAN's gap), and rose at one, by 0.4. A site then also starts from the whole cell's other minima, which lowered about one in eight, by a median of 0.3 eV and up to 1.2. Others may be missed by as much. In cells eight times as large, 20 forms with two electrons trapped beside one H were relaxed again too. Five of the nine whose filled level lay over r²SCAN's conduction edge or within 0.3 eV of it gave them to the band, but none of 11 deeper ones. With their electrons kept, their levels moved by 0.05 eV (root mean square; 3% of r²SCAN's gap). With the hydroxyl, 13 r²SCAN levels differed in VASP by 0.02 eV (2% of the gap), and 11 lay on average 0.57 eV over the RPA's, HSE06's 0.36 over, DD-PBE0's 0.04 under and HISS's 0.06 over (19, 12, 1 and 2% of G₀W₀'s gap). The correction for images puts its whole charge at the H, which by a model of two point charges lowers its level by about 0.02 eV.", "lab_check": "We found no measured thermodynamic level or formation energy of this defect in an amorphous film, so those and their trends with composition are unchecked. r²SCAN and HSE06 make H a shallow donor in crystalline ZnO, In₂O₃ and β-Ga₂O₃, as H or muonium is observed to be, while DD-PBE0 and HISS put its (+1/−1) level 0.3 eV under β-Ga₂O₃'s conduction edge. In dense amorphous InGaZnO₄ each method makes the lowest H⁺ stabler than the lowest H⁻ up to the conduction edge, in all eight cells, and in HSE06 no neutral atom was stable at any of 58 sites, as measured carriers and muons imply. A hydroxyl beside two trapped electrons, which was searched after that check, is stabler than the cell's lowest H⁺ at the edge in one of them in DD-PBE0 and HISS, and in none in r²SCAN or HSE06. With no bar set, H⁻'s filled level there (at the 50 or so sites where it stood out from the valence band) was on average 27% shallower in HSE06 than a measured state that grows with H but may be OH's, and 3 to 6% deeper in HISS and DD-PBE0. Five of hydrogen's harmonic wavenumbers in crystalline ZnO and In₂O₃ were 5.3% from measured ones in r²SCAN (root mean square, with the stretches' anharmonicity taken out), which just misses our bar of 5%. HSE06's gap of amorphous InGaZnO₄ is 21% under measured ones, and DD-PBE0's and HISS's are 8 to 9% over.", "cell": {"atoms": "In12 Ga48 Zn12 O102", "side_Å": 12.91, "film's_density_g/cm³": 5.53}, "site": "cell 1, site 78, an O that was chosen at random, apart from its cell's others", "cell's_gap_eV": {"r²SCAN": 2.08, "HSE06": 3.2, "DD-PBE0": 4.34, "HISS": 4.18, "HSE06, relaxed": 3.25}, "calculated_static_permittivity_in_the_correction": 11.9, "charges": [{"charge": "+1", "starting_structures": "58, of which 11 went to another place or bonding", "hydrogen_is": "a hydroxyl", "hydrogen": [{"nearest_O_Å": 0.97, "next_O_Å": 2.44, "between_those_O_Å": 3.19, "nearest_O's_metals": "Ga at 1.94 Å (4 O), Zn at 2.04 Å (4 O)", "Bader_charge_e": 0.6}], "from_the_chosen_site_Å": 2.47, "film's_change": {"furthest_move": "Zn by 0.87 Å", "move_over_0.5_Å": "1 Zn and 1 O", "bonds_broken": "2 In–O and 1 Zn–O", "bonds_made": "1 Zn–O"}, "atoms_within_3.5_Å_xyz": "H 0.00 0.00 0.00; O 0.24 -0.55 -0.76; O 0.23 -0.29 2.42; Ga 0.61 0.48 -2.36; Zn 2.00 -1.47 -0.30; O -2.41 0.48 0.79; In -1.85 -1.06 2.06; O 2.81 0.97 0.46; O 0.47 2.57 1.71; O -1.40 -2.75 0.98; O 1.70 -2.49 1.39; O -0.11 2.12 -2.58; Ga -0.07 1.43 3.03; In -1.74 -2.64 -1.12; O 2.44 0.43 -2.33", "H's_wavenumbers_cm⁻¹": [3689, 874, 674], "formation_energy_eV": {"r²SCAN": -0.45, "HSE06": -0.24, "DD-PBE0": 0.24, "HISS": 0.16, "HSE06, relaxed": -0.21}, "of_which_the_images'_correction_in_r²SCAN_eV": 0.12, "to_add_for_a_free_energy_eV": {"for its H, against 0.05 bar of H₂": {"100 °C": 0.44}}}, {"charge": "0", "searched_without": "any start from the hydroxyl beside trapped electrons, which with one electron may be a form too, and the lowest", "starting_structures": "2, of which 2 gave electrons to the conduction band", "no_form": "r²SCAN found none here, and the hybrids weren't tried."}, {"charge": "−1", "searched_as": "H⁻ on metal", "starting_structures": "45, of which 14 went to another place or bonding and 2 gave electrons to the conduction band", "hydrogen_is": "H on metal", "hydrogen": [{"nearest_O_Å": 2.514, "its_metals": "Ga at 1.56 Å (4 O)", "Bader_charge_e": -0.44}], "from_the_chosen_site_Å": 4.26, "film's_change": {"furthest_move": "O by 0.53 Å", "move_over_0.5_Å": "1 O", "bonds_broken": "1 Ga–O"}, "atoms_within_3.5_Å_xyz": "H 0.00 0.00 0.00; Ga 0.89 1.21 -0.44; Zn -1.62 -0.90 1.70; O 2.30 -1.01 0.07; O -2.61 -0.14 0.16; Ga 1.09 -2.42 0.30; O -0.50 -2.32 1.24; O -0.50 2.61 -0.52; O 0.52 1.15 -2.43; O -1.23 0.95 2.32; O 1.54 2.05 1.17; In -2.05 1.91 0.53; O 0.45 -2.85 -1.48; O 2.64 1.45 -1.28; In 0.71 1.29 2.99; Ga -2.90 -0.88 -1.49", "H's_wavenumbers_cm⁻¹": [1889, 823, 652], "highest_filled_Kohn–Sham_level_with_over_8%_on_H,_where_near_or_over_the_valence_edge_eV": {"r²SCAN": -1.83, "HSE06": -2.85, "DD-PBE0": -3.97, "HISS": -3.75, "HSE06, relaxed": -2.91}, "formation_energy_eV": {"r²SCAN": 0.19, "HSE06": -0.03, "DD-PBE0": -0.56, "HISS": -0.57, "HSE06, relaxed": -0.08}, "of_which_the_images'_correction_in_r²SCAN_eV": 0.12, "to_add_for_a_free_energy_eV": {"for its H, against 0.05 bar of H₂": {"100 °C": 0.32, "250 °C": 0.44}}}, {"charge": "−1", "searched_as": "a hydroxyl beside two trapped electrons", "starting_structures": "89, of which 18 gave electrons to the conduction band, 11 went to another place or bonding and 3 trapped their charge elsewhere in the film", "hydrogen_is": "a hydroxyl", "hydrogen": [{"nearest_O_Å": 0.994, "next_O_Å": 1.58, "between_those_O_Å": 2.56, "nearest_O's_metals": "Ga at 1.86 Å (4 O), Zn at 1.93 Å (4 O)", "Bader_charge_e": 0.65}], "trapped_electrons": {"of_the_highest_filled_level": "In with 4 O has 25% (and gains 0.75 e), In with 5 O has 14% (and gains 0.34 e)", "closest_of_those_metals": "In–In at 2.92 Å, against 3.31 in the perfect film"}, "from_the_chosen_site_Å": 2.96, "film's_change": {"furthest_move": "O by 1.65 Å", "move_over_0.5_Å": "4 O and 1 Zn", "bonds_broken": "3 In–O and 2 Zn–O", "bonds_made": "1 In–O and 1 Zn–O"}, "atoms_within_3.5_Å_xyz": "H 0.00 0.00 0.00; O 0.93 0.05 -0.34; O -1.53 -0.28 0.24; Ga 1.08 0.86 -2.00; Zn 2.34 -1.16 0.19; In -1.57 -2.24 -0.56; In -1.60 -0.58 2.37; O 0.51 0.11 2.99; Ga -3.13 0.32 -0.49; O -1.23 -2.51 1.62; O 0.32 -3.06 -1.06; O 0.47 -0.33 -3.24; O 0.29 2.47 -2.28; O 2.01 -2.15 1.88", "H's_wavenumbers_cm⁻¹": [3077, 1186, 844], "trapped_electrons'_Kohn–Sham_level_eV": {"r²SCAN": -0.5, "HSE06": -1.1, "DD-PBE0": -2.07, "HISS": -1.59, "HSE06, relaxed": -1.2}, "formation_energy_eV": {"r²SCAN": 0.52, "HSE06": 0.25, "DD-PBE0": -0.18, "HISS": 0.05, "HSE06, relaxed": 0.2}, "of_which_the_images'_correction_in_r²SCAN_eV": 0.09, "to_add_for_a_free_energy_eV": {"for its H, against 0.05 bar of H₂": {"100 °C": 0.43}}, "relaxed_at_+1,_in_r²SCAN_at_the_lower_cutoff": {"over_the_form_given_at_+1_eV": 0.26, "film's_furthest_atom_from_its_first_place_Å": 1.53}}], "level_(+1/−1)_from_the_conduction_edge_eV": {"r²SCAN": 0.32, "HSE06": 0.1, "DD-PBE0": -0.4, "HISS": -0.37, "HSE06, relaxed": 0.06}, "that_level_with_each_form_at_−1_eV": {"searched as H⁻ on metal": {"r²SCAN": 0.32, "HSE06": 0.1, "DD-PBE0": -0.4, "HISS": -0.37, "HSE06, relaxed": 0.06}, "searched as a hydroxyl beside two trapped electrons": {"r²SCAN": 0.49, "HSE06": 0.24, "DD-PBE0": -0.21, "HISS": -0.06, "HSE06, relaxed": 0.21}}, "stable_charge_at_the_conduction_edge,_before_any_hop": {"r²SCAN": "+1", "HSE06": "+1", "DD-PBE0": "−1", "HISS": "−1", "HSE06, relaxed": "+1"}, "those_methods_agree_on_it": false, "notes": ["In the first form at −1, it settled outside the places or the bonding that were searched, and the values are for where it went."], "note_on_the_runs": "A run of rough relaxations has up to four, with the time of all and the steps of the longest.", "run_times": ["rough r²SCAN relaxations of a search, in our DFT code, 58 runs (174 to 175 atoms): 118 to 2,159 s each on 4 vCPUs (AMD EPYC, Intel Xeon).", "relaxations with a learned potential, and not DFT, 2 runs (175 atoms): 5 s each on one shared H100.", "r²SCAN relaxation and single point, in our DFT code, 3 runs (175 atoms): 162 to 225 s each on 8 vCPUs (AMD EPYC).", "single points in HSE06, DD-PBE0, HISS, with the search for lower states, in our DFT code, 3 runs (175 atoms): 49 to 65 s each on one H100.", "HSE06 relaxation and single point, in our DFT code, 3 runs (175 atoms): 27 to 34 s each on one H100.", "r²SCAN force constants by finite differences, in our DFT code, 3 runs (175 atoms): 226 to 1,124 s each on 8 vCPUs (AMD EPYC, Intel Xeon).", "the molecule H₂ in each method, in our DFT code (2 atoms): 68 s on one H200.", "rough r²SCAN relaxations of a search, in our DFT code (174 atoms): 8 s on one H200.", "r²SCAN relaxation and single point, in our DFT code (174 atoms): 13 s on one H100.", "single points in HSE06, DD-PBE0, HISS, with the search for lower states, in our DFT code (174 atoms): 50 s on one H200.", "HSE06 relaxation and single point, in our DFT code (174 atoms): 20 s on one H200.", "single points in r²SCAN, HSE06, DD-PBE0, HISS, with the search for lower states, in our DFT code (174 atoms): 117 s on one H200.", "single points in HSE06, with the search for lower states, in our DFT code (174 atoms): 35 s on one H200."]}